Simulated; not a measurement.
{"series": "Loss of X from Ti(C5Me5)X3 as a radical, in the gas", "what_changes": "the ligand X", "about": "These values are gathered from the members' own records, and the series may have further members that aren't given here. A pair of members is compared in the methods that have both. The methods disagree on it if two put it in opposite orders, each by more than any stated margin, and it's otherwise too close to tell if one is within that margin. Signs are counted likewise. A percentage is null where the mean size is within the margin. Agreement between methods doesn't show that they're right.", "quantities": [{"quantity": "the reaction's enthalpy at 298 K, in kJ/mol", "methods_and_checks": ["Single points, in Gaussian bases, on PBE0-D3(BJ) structures, with shared vibrational and spin–orbit terms. CCSD(T) is in a triple-zeta basis, with MP2's correction to quadruple zeta. A member may never have been made. The check that follows covers only the members that are marked as within it. On 30 measured transition metals' bond enthalpies (nearly all to F, Cl or methyl, and none of them to Zr or Hf), ωB97M-V is off by a mean of 18 kJ/mol (4.8%), and passes the marks that were set beforehand."], "members": [{"member": "Ti(C5Me5)H3 (X = H)", "note": "In PBE0-D3(BJ), Ti(C5Me5)H2 keeps 1 stray imaginary mode, of up to 68i cm⁻¹, which pushing the atoms that way didn't remove.", "ωB97M-V": 237.1, "PBE0-D3(BJ)": 232.9, "r²SCAN-D4": 256.5, "ωB97M(2)": 248.7, "CCSD(T)": 254.4}, {"member": "Ti(C5Me5)Et3 (X = Et)", "note": "It's within the check.", "ωB97M-V": 203.2, "PBE0-D3(BJ)": 195.3, "r²SCAN-D4": 195.9, "ωB97M(2)": 217.6}, {"member": "Ti(C5Me5)F3 (X = F)", "note": "It's within the check.", "ωB97M-V": 524.6, "PBE0-D3(BJ)": 522.5, "r²SCAN-D4": 564.9, "ωB97M(2)": 540.9, "CCSD(T)": 539.8}, {"member": "Ti(C5Me5)Cl3 (X = Cl)", "note": "It's within the check.", "ωB97M-V": 352.8, "PBE0-D3(BJ)": 363.5, "r²SCAN-D4": 393.7, "ωB97M(2)": 383.2, "CCSD(T)": 375.1}, {"member": "Ti(C5Me5)Br3 (X = Br)", "note": "It's within the check. Without the double hybrid the functionals' values of the reaction energy still span 51 kJ/mol, and no CCSD(T) decides between them.", "ωB97M-V": 272.5, "PBE0-D3(BJ)": 295.6, "r²SCAN-D4": 323.9, "ωB97M(2)": 322.3}, {"member": "Ti(C5Me5)I3 (X = I)", "note": "It's within the check. Without the double hybrid the functionals' values of the reaction energy still span 50 kJ/mol, and no CCSD(T) decides between them.", "ωB97M-V": 189.3, "PBE0-D3(BJ)": 219.6, "r²SCAN-D4": 239.0, "ωB97M(2)": 252.9}, {"member": "Ti(C5Me5)(NH2)3 (X = NH2, amido)", "ωB97M-V": 309.8, "PBE0-D3(BJ)": 311.1, "r²SCAN-D4": 328.3, "ωB97M(2)": 334.3, "CCSD(T)": 333.2}, {"member": "Ti(C5Me5)(NMe2)3 (X = NMe2, dimethylamido)", "ωB97M-V": 252.4, "PBE0-D3(BJ)": 248.0, "r²SCAN-D4": 262.8, "ωB97M(2)": 285.2}, {"member": "Ti(C5Me5)(NEtMe)3 (X = NEtMe, ethylmethylamido)", "ωB97M-V": 251.5, "PBE0-D3(BJ)": 245.5, "r²SCAN-D4": 259.7, "ωB97M(2)": 284.0}, {"member": "Ti(C5Me5)(NEt2)3 (X = NEt2, diethylamido)", "ωB97M-V": 229.1, "PBE0-D3(BJ)": 223.0, "r²SCAN-D4": 240.1, "ωB97M(2)": 264.5}, {"member": "Ti(C5Me5)(OH)3 (X = OH, hydroxo)", "ωB97M-V": 396.3, "PBE0-D3(BJ)": 395.4, "r²SCAN-D4": 425.1, "ωB97M(2)": 418.2, "CCSD(T)": 418.3}, {"member": "Ti(C5Me5)(OMe)3 (X = OMe, methoxo)", "ωB97M-V": 340.0, "PBE0-D3(BJ)": 335.4, "r²SCAN-D4": 361.6, "ωB97M(2)": 367.5}, {"member": "Ti(C5Me5)(OEt)3 (X = OEt, ethoxo)", "ωB97M-V": 346.5, "PBE0-D3(BJ)": 340.1, "r²SCAN-D4": 364.8, "ωB97M(2)": 374.6}, {"member": "Ti(C5Me5)(OiPr)3 (X = OiPr, isopropoxo)", "ωB97M-V": 360.3, "PBE0-D3(BJ)": 353.7, "r²SCAN-D4": 376.5, "ωB97M(2)": 386.7}, {"member": "Ti(C5Me5)(OtBu)3 (X = OtBu, tert-butoxo)", "ωB97M-V": 351.3, "PBE0-D3(BJ)": 343.6, "r²SCAN-D4": 363.8, "ωB97M(2)": 373.9}], "agreement": {"margin": 4.0, "all methods": {"on_each_member's_sign": {"agree": 15, "disagree": 0}, "on_each_pair's_order": {"agree": 94, "disagree": 4, "too_close_to_tell": 7}}, "PBE0-D3(BJ) against ωB97M-V": {"on_each_member's_sign": {"agree": 15, "disagree": 0}, "on_each_pair's_order": {"agree": 99, "disagree": 2, "too_close_to_tell": 4}, "mean_difference": 0.567, "mean_absolute_difference_as_percent_of_the_mean_size": 2.6, "mean_absolute_difference_in_changes_between_members_as_percent_of_their_mean_size": 11.5}, "r²SCAN-D4 against ωB97M-V": {"on_each_member's_sign": {"agree": 15, "disagree": 0}, "on_each_pair's_order": {"agree": 96, "disagree": 2, "too_close_to_tell": 7}, "mean_difference": 22.7, "mean_absolute_difference_as_percent_of_the_mean_size": 7.7, "mean_absolute_difference_in_changes_between_members_as_percent_of_their_mean_size": 19.1}, "ωB97M(2) against ωB97M-V": {"on_each_member's_sign": {"agree": 15, "disagree": 0}, "on_each_pair's_order": {"agree": 98, "disagree": 3, "too_close_to_tell": 4}, "mean_difference": 29.2, "mean_absolute_difference_as_percent_of_the_mean_size": 9.5, "mean_absolute_difference_in_changes_between_members_as_percent_of_their_mean_size": 14.6}, "CCSD(T) against ωB97M-V": {"on_each_member's_sign": {"agree": 5, "disagree": 0}, "on_each_pair's_order": {"agree": 10, "disagree": 0}, "mean_difference": 20.0, "mean_absolute_difference_as_percent_of_the_mean_size": 5.5, "mean_absolute_difference_in_changes_between_members_as_percent_of_their_mean_size": 3.2}}}, {"quantity": "the length of the bond that breaks, in Å", "methods_and_checks": ["Relaxed in PBE0-D3(BJ), in the DFT code. On 33 measured gas-phase bond lengths, PBE0-D3(BJ) is off by a mean of 0.009 Å (0.5%), and passes the marks that were set beforehand."], "members": [{"member": "Ti(C5Me5)H3 (X = H)", "PBE0-D3(BJ)": 1.722}, {"member": "Ti(C5Me5)Et3 (X = Et)", "PBE0-D3(BJ)": 2.105}, {"member": "Ti(C5Me5)F3 (X = F)", "PBE0-D3(BJ)": 1.784}, {"member": "Ti(C5Me5)Cl3 (X = Cl)", "PBE0-D3(BJ)": 2.226}, {"member": "Ti(C5Me5)Br3 (X = Br)", "PBE0-D3(BJ)": 2.378}, {"member": "Ti(C5Me5)I3 (X = I)", "PBE0-D3(BJ)": 2.602}, {"member": "Ti(C5Me5)(NH2)3 (X = NH2, amido)", "PBE0-D3(BJ)": 1.91}, {"member": "Ti(C5Me5)(NMe2)3 (X = NMe2, dimethylamido)", "PBE0-D3(BJ)": 1.932}, {"member": "Ti(C5Me5)(NEtMe)3 (X = NEtMe, ethylmethylamido)", "PBE0-D3(BJ)": 1.93}, {"member": "Ti(C5Me5)(NEt2)3 (X = NEt2, diethylamido)", "PBE0-D3(BJ)": 1.936}, {"member": "Ti(C5Me5)(OH)3 (X = OH, hydroxo)", "PBE0-D3(BJ)": 1.854}, {"member": "Ti(C5Me5)(OMe)3 (X = OMe, methoxo)", "PBE0-D3(BJ)": 1.844}, {"member": "Ti(C5Me5)(OEt)3 (X = OEt, ethoxo)", "PBE0-D3(BJ)": 1.843}, {"member": "Ti(C5Me5)(OiPr)3 (X = OiPr, isopropoxo)", "PBE0-D3(BJ)": 1.842}, {"member": "Ti(C5Me5)(OtBu)3 (X = OtBu, tert-butoxo)", "PBE0-D3(BJ)": 1.81}]}]}